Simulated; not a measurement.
{"material": "amorphous Zr₀.₆La₀.₄O₁.₈ on Si", "family": "amorphous insulators on silicon, germanium and other cubic channels", "design": {"channel": "Si", "host": "Zr", "guest": "La", "share": 0.4, "nitrogen": 0}, "what": "one cell of amorphous Zr₀.₆La₀.₄O₁.₈", "formula": "La14Zr21O63", "method": "Quenched from the melt with the learned potential PET-MAD, which also gave the vibrations, and relaxed with its cell in r²SCAN (our DFT code). The gap with vibrations is from one snapshot, so its difference from the gap at rest is noisy. A gap is at Γ. It passes over one filled level for every 20 anions, and up to as many empty ones that are spread over fewer than ten atoms. The optical permittivity is from r²SCAN in VASP.", "check_against_measurements": {"summary": "This method failed its check, against internal photoemission from one group on 12 channels and photoemission from seven groups on silicon. Between channels, a change in the insulator's conduction edge over the channel's valence edge was 0.68 eV off (root mean square), where 0.5 was allowed and predicting no change gives 0.70. A change of insulator was 0.69 eV off for electrons, against 0.64, and 0.87 for holes, against 0.92. Without silica, both were about twice as far off as predicting no change. Against internal photoemission, the conduction edges of insulators other than silica lay 0.5 eV too low on silicon, on average, and 0.5 eV too high on germanium. Barriers for holes were 0.7 eV too high on average, and Al₂O₃'s and HfO₂'s on silicon 0.9 to 2.3 eV too high. Nine of the alloy channels weren't compared, SiGe among them. The channel's gap, which the barrier for electrons subtracts, is unchecked, as are the density, the permittivity and the bonds.", "properties": {}}, "caveats": ["By our own rule, a cell is partly crystallised if its cations' strongest Bragg peak is over half a perfect crystal's. Glassy ones have 0.15 to 0.4 of it, and some lie between.", "The hybrid's gaps of these glasses can miss those of real films by about 2 eV either way. Silica's is 9.9 eV against a measured 8.9 (Afanas'ev and Stesmans, 2000)."], "quench_ps": 13.8, "partly_crystallised": false, "density_g_cm3": 5.841, "optical_permittivity_zz": 4.472, "gap_ev": {"r2scan": 4.067, "hse06": 5.12, "dielectric_dependent_pbe0": 5.636, "dielectric_dependent_pbe0_with_vibrations": 5.236}, "cations": {"La": {"anions_around": 7.714, "median_bond_angstrom": 2.529}, "Zr": {"anions_around": 6.238, "median_bond_angstrom": 2.111}}, "largest_force_left_ev_angstrom": 0.024, "structure_from_learned_potential": {"lattice_angstrom": [[11.12, 0.0, 0.0], [0.0, 11.12, 0.0], [0.0, 0.0, 11.12]], "sites_fractional": [["La", 0.0763, 0.1708, 0.9229], ["O", 0.6058, 0.6975, 0.9102], ["O", 0.289, 0.5538, 0.8577], ["O", 0.9016, 0.9485, 0.3059], ["La", 0.3181, 0.9824, 0.763], ["Zr", 0.5284, 0.8652, 0.9432], ["Zr", 0.8266, 0.5646, 0.5076], ["Zr", 0.8067, 0.9152, 0.4561], ["O", 0.4285, 0.7962, 0.5994], ["O", 0.8911, 0.4883, 0.9247], ["O", 0.4785, 0.3757, 0.558], ["Zr", 0.4896, 0.4746, 0.4108], ["O", 0.6792, 0.1633, 0.9778], ["O", 0.64, 0.5815, 0.4298], ["O", 0.9571, 0.2317, 0.3595], ["Zr", 0.4998, 0.2056, 0.9596], ["Zr", 0.0305, 0.09, 0.6096], ["O", 0.4997, 0.0957, 0.1423], ["La", 0.2794, 0.3557, 0.7134], ["Zr", 0.8051, 0.2405, 0.4657], ["O", 0.6574, 0.8802, 0.0759], ["O", 0.7092, 0.1679, 0.3262], ["O", 0.1837, 0.9168, 0.1791], ["O", 0.8994, 0.538, 0.1964], ["Zr", 0.5757, 0.7986, 0.2228], ["La", 0.2098, 0.8551, 0.4872], ["O", 0.6153, 0.3754, 0.8834], ["O", 0.8146, 0.7917, 0.7747], ["Zr", 0.7775, 0.3465, 0.9861], ["La", 0.7585, 0.0775, 0.7596], ["La", 0.9601, 0.7274, 0.2695], ["O", 0.3419, 0.567, 0.3894], ["O", 0.116, 0.7006, 0.1099], ["O", 0.4216, 0.8494, 0.1054], ["La", 0.4847, 0.5285, 0.9863], ["La", 0.0619, 0.0869, 0.2544], ["O", 0.8011, 0.4145, 0.3912], ["Zr", 0.7106, 0.5275, 0.2402], ["O", 0.9819, 0.0398, 0.061], ["O", 0.6056, 0.9388, 0.801], ["La", 0.6256, 0.7332, 0.6915], ["O", 0.1475, 0.692, 0.377], ["O", 0.483, 0.116, 0.4071], ["O", 0.9525, 0.6211, 0.6469], ["O", 0.1106, 0.3691, 0.8353], ["Zr", 0.9745, 0.3823, 0.2593], ["Zr", 0.5916, 0.3925, 0.7004], ["O", 0.6901, 0.503, 0.0633], ["O", 0.7081, 0.2661, 0.6298], ["O", 0.9923, 0.5093, 0.4332], ["O", 0.9971, 0.8937, 0.5533], ["O", 0.3517, 0.0229, 0.5525], ["Zr", 0.1741, 0.5083, 0.4498], ["O", 0.2267, 0.3223, 0.5113], ["Zr", 0.3244, 0.0197, 0.0985], ["La", 0.1156, 0.5394, 0.9692], ["O", 0.4316, 0.0303, 0.9357], ["O", 0.3868, 0.7912, 0.8492], ["O", 0.9629, 0.0134, 0.7637], ["O", 0.874, 0.2498, 0.8597], ["O", 0.2698, 0.1372, 0.2542], ["O", 0.4504, 0.2519, 0.7862], ["O", 0.9587, 0.2557, 0.5967], ["O", 0.4882, 0.5572, 0.7253], ["O", 0.2275, 0.5494, 0.6195], ["Zr", 0.3284, 0.6692, 0.7222], ["O", 0.1453, 0.0683, 0.4574], ["La", 0.8041, 0.6838, 0.9766], ["La", 0.2979, 0.6914, 0.2166], ["O", 0.5143, 0.6246, 0.1978], ["La", 0.9338, 0.41, 0.7311], ["O", 0.7364, 0.7063, 0.221], ["Zr", 0.3038, 0.1739, 0.4374], ["O", 0.0385, 0.7426, 0.8852], ["O", 0.732, 0.5137, 0.6598], ["O", 0.4241, 0.8367, 0.3484], ["Zr", 0.0722, 0.8639, 0.0248], ["O", 0.8329, 0.7349, 0.4566], ["O", 0.1568, 0.4202, 0.2872], ["Zr", 0.9825, 0.7862, 0.7122], ["O", 0.6571, 0.9103, 0.5698], ["O", 0.2907, 0.1965, 0.0221], ["O", 0.9063, 0.8252, 0.0876], ["O", 0.2895, 0.4969, 0.0958], ["O", 0.6528, 0.9192, 0.3394], ["O", 0.5935, 0.3935, 0.2846], ["O", 0.3857, 0.318, 0.3249], ["La", 0.7769, 0.0357, 0.1427], ["O", 0.4694, 0.328, 0.0904], ["O", 0.8391, 0.0711, 0.545], ["Zr", 0.5031, 0.937, 0.4756], ["O", 0.1887, 0.8038, 0.6869], ["O", 0.0882, 0.2906, 0.1228], ["Zr", 0.5401, 0.2176, 0.2669], ["O", 0.1988, 0.9795, 0.949], ["O", 0.8408, 0.2993, 0.1432], ["Zr", 0.2764, 0.3271, 0.1627], ["O", 0.1741, 0.1394, 0.7173]]}, "structure_after_r2scan": {"lattice_angstrom": [[11.37, 0.12, 0.001], [0.12, 10.679, 0.167], [0.001, 0.167, 11.402]], "sites_fractional": [["La", 0.0768, 0.1742, 0.918], ["O", 0.6201, 0.6992, 0.9132], ["O", 0.2886, 0.537, 0.85], ["O", 0.8999, 0.9437, 0.3052], ["La", 0.3246, 0.9851, 0.7668], ["Zr", 0.5338, 0.8692, 0.9479], ["Zr", 0.8193, 0.5766, 0.5053], ["Zr", 0.7781, 0.9388, 0.4379], ["O", 0.4339, 0.7864, 0.6033], ["O", 0.885, 0.4855, 0.9251], ["O", 0.4793, 0.3876, 0.5547], ["Zr", 0.4877, 0.4765, 0.399], ["O", 0.6765, 0.1622, 0.9954], ["O", 0.6362, 0.5823, 0.4221], ["O", 0.9594, 0.233, 0.3519], ["Zr", 0.5057, 0.2097, 0.959], ["Zr", 0.0392, 0.0873, 0.6103], ["O", 0.4864, 0.1005, 0.1499], ["La", 0.2748, 0.3568, 0.7089], ["Zr", 0.8168, 0.2454, 0.4685], ["O", 0.6542, 0.8812, 0.0791], ["O", 0.7204, 0.1407, 0.3513], ["O", 0.1875, 0.9114, 0.1729], ["O", 0.8935, 0.537, 0.1885], ["Zr", 0.5676, 0.7945, 0.2247], ["La", 0.2142, 0.8366, 0.5029], ["O", 0.6203, 0.3703, 0.8786], ["O", 0.8133, 0.8224, 0.7742], ["Zr", 0.7757, 0.3402, 0.9861], ["La", 0.765, 0.0624, 0.7493], ["La", 0.9585, 0.724, 0.2762], ["O", 0.3326, 0.559, 0.3799], ["O", 0.1065, 0.694, 0.1115], ["O", 0.424, 0.8428, 0.1044], ["La", 0.4848, 0.5339, 0.9741], ["La", 0.0655, 0.0713, 0.2665], ["O", 0.8044, 0.4221, 0.3904], ["Zr", 0.7074, 0.5216, 0.2427], ["O", 0.9975, 0.0459, 0.0666], ["O", 0.5974, 0.9507, 0.8035], ["La", 0.6303, 0.7367, 0.7032], ["O", 0.1461, 0.7005, 0.3684], ["O", 0.4797, 0.113, 0.4174], ["O", 0.936, 0.6297, 0.6528], ["O", 0.1006, 0.3752, 0.8196], ["Zr", 0.9797, 0.3772, 0.2363], ["Zr", 0.5871, 0.3891, 0.6963], ["O", 0.6881, 0.4928, 0.0686], ["O", 0.7134, 0.266, 0.6262], ["O", 0.9887, 0.5348, 0.4347], ["O", 0.0264, 0.8908, 0.569], ["O", 0.3462, 0.0169, 0.5529], ["Zr", 0.168, 0.5081, 0.4441], ["O", 0.2305, 0.3235, 0.5097], ["Zr", 0.3208, 0.0219, 0.0971], ["La", 0.1153, 0.5311, 0.9675], ["O", 0.4299, 0.0346, 0.9421], ["O", 0.4044, 0.7797, 0.8547], ["O", 0.9743, 0.01, 0.765], ["O", 0.8681, 0.2388, 0.8608], ["O", 0.2614, 0.1373, 0.2539], ["O", 0.4497, 0.2574, 0.7864], ["O", 0.9609, 0.261, 0.5902], ["O", 0.4951, 0.5555, 0.739], ["O", 0.2334, 0.5679, 0.6041], ["Zr", 0.3332, 0.6668, 0.7277], ["O", 0.1479, 0.0684, 0.4583], ["La", 0.8064, 0.6805, 0.9925], ["La", 0.2914, 0.693, 0.2135], ["O", 0.5171, 0.6119, 0.2124], ["La", 0.918, 0.4132, 0.7329], ["O", 0.7333, 0.7067, 0.2228], ["Zr", 0.3015, 0.1735, 0.4315], ["O", 0.0331, 0.7419, 0.8902], ["O", 0.7237, 0.5207, 0.6526], ["O", 0.4165, 0.8302, 0.3496], ["Zr", 0.0735, 0.8629, 0.0256], ["O", 0.8227, 0.7537, 0.4557], ["O", 0.1535, 0.4103, 0.2891], ["Zr", 0.9798, 0.7963, 0.7222], ["O", 0.6495, 0.9189, 0.569], ["O", 0.2793, 0.2002, 0.0261], ["O", 0.9053, 0.8342, 0.0867], ["O", 0.2905, 0.5087, 0.0924], ["O", 0.6299, 0.9183, 0.3394], ["O", 0.6019, 0.3744, 0.2925], ["O", 0.3922, 0.3128, 0.3154], ["La", 0.7954, 0.0302, 0.129], ["O", 0.4605, 0.339, 0.0725], ["O", 0.8515, 0.0629, 0.5474], ["Zr", 0.4927, 0.9238, 0.4795], ["O", 0.2055, 0.8091, 0.7087], ["O", 0.0914, 0.3328, 0.0956], ["Zr", 0.5505, 0.1971, 0.2801], ["O", 0.2021, 0.9748, 0.9477], ["O", 0.8518, 0.2774, 0.1357], ["Zr", 0.2817, 0.332, 0.159], ["O", 0.1766, 0.1411, 0.717]]}, "run_times": ["r²SCAN and HSE06 on the channel's crystal in our DFT code (8 atoms): 26 s on 16 vCPUs (Intel Xeon).", "melt, quench and vibrations of the glass with PET-MAD, 6 runs (98 atoms): 708 to 824 s each on 4 vCPUs (Intel Xeon).", "r²SCAN relaxation of the glass in our DFT code, 6 runs (98 atoms): 171 to 575 s each on 16 vCPUs (AMD EPYC, Intel Xeon).", "levels of the glass in our DFT code, once with HSE06 and twice with dielectric-dependent PBE0, 6 runs (98 atoms): 228 to 655 s each on 16 vCPUs (AMD EPYC, Intel Xeon).", "melt and quench of the insulator on the channel with PET-MAD, 10 runs (216 atoms): 829 to 1,360 s each on 16 vCPUs (AMD EPYC, Intel Xeon).", "r²SCAN relaxation of the stack in our DFT code, 10 runs (216 atoms): 120 to 370 s each on 16 vCPUs (AMD EPYC, Intel Xeon)."]}